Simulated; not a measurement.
{"formula": "Zr5AuSb3", "space_group": "P6_3/mcm", "property": "optical response and colour of a metal", "method": {"name": "r²SCAN", "program": "dft", "known_error": "In our tests on 21 metals, its reflectance near 633 nm missed the measured one by 4 percentage points in the median, but by 19 to 28 in copper, TiN and AuAl₂, and in an earlier test by 38 in VN."}, "notes": ["The spectrum is that of independent particles, without local fields or spin–orbit coupling. The free electrons' damping isn't calculated, but taken as 0.1 eV. The transitions between bands are smeared by 0.1 eV, and their lifetimes, which would smooth peaks and dips, are left out.", "A reflectance is a flat surface's at normal incidence, and the colour is that of its mirror reflection in daylight. They and ε are means over polarisations. The film is free-standing and has that mean ε, and the sunlight is AM1.5G. The sphere is far smaller than the wavelength, and a value for a range is a mean over photon energy.", "The lowest plasmon is taken as the first energy at which ε₁ rises through zero with an ε₂ under 2, or under 5 if that zero is sharp. The strongest peak of energy loss can lie far higher. Over 8 eV ε₁ often grazes zero, so the plasmon can be many eV wide, and another zero could have counted. Its energy hasn't been tested against measurement."], "values": {"unscreened_plasma_energy_of_free_electrons_eV": 2.76, "least_unscreened_plasma_energy_over_polarisations_eV": 2.17, "polarisation_of_plasmon_and_onset": "along c", "lowest_plasmon_eV": 16.3, "interband_onset_eV": null, "reflectance_percent": {"450 nm": 42, "550 nm": 48, "633 nm": 52, "650 nm": 53}, "permittivity_at_633_nm": {"ε1": 0.3, "ε2": 19}, "interband_ε2": {"0.5 eV": 66, "0.75 eV": 48, "1 eV": 35, "1.25 eV": 29, "1.5 eV": 22, "2 eV": 18, "3 eV": 12, "5 eV": 14}, "colour_CIELAB": {"L*": 75, "a*": 0, "b*": 7, "C*": 7}, "sunlight_absorbed_by_an_opaque_piece_percent": 46, "daylight_through_a_10_nm_film_percent": 28, "width_of_hyperbolic_range_eV": 0.0, "absorption_of_a_small_sphere_in_water_um2_per_um3": {"400 to 700 nm": 16, "700 to 1350 nm": 5.3}, "mean_interband_ε2_from_800_to_2500_nm": 38}, "structure": {"cell": {"a": 8.721, "c": 5.887}, "sites": [["Zr", "4d", "1/3", "2/3", 0], ["Zr", "6g", 0.2758, 0, 0.25], ["Au", "2b", 0, 0, 0], ["Sb", "6g", 0.6168, 0, 0.25]], "relaxed_in": "r²SCAN", "starting_structure": "a calculated one from the Open Quantum Materials Database"}, "ground_state": {"method": "r²SCAN", "program": "dft", "energy_above_hull_meV_per_atom": 0, "magnetic_order": "none"}, "notes_on_the_results": {"notes": ["The free electrons' plasma energy is 2.76 eV (2.2 across c and 3.7 along c). The plasmon is given for light polarised along c, where the crystal conducts best. That polarisation's ε₁ first rises through zero at 1.99 eV, but with an ε₂ of 13 that is too damped to count as a plasmon. The lowest zero that is sharp, or has little loss, is the plasmon at 16.30 eV.", "Up to 8 eV, the mean ε₂ of the transitions between bands has a local peak of 14 at 5.1 eV. For light polarised along c, the ε₂ of the transitions between bands is already over 1 at 0.3 eV, the lowest energy that is looked at, so no onset is given. A clear window, in which it stays under 1 just above the plasmon, is looked for only where the plasmon lies under 5 eV.", "At 633 nm, by axis, ε is 0.79 + 21i across c and −0.66 + 13i along c. Depending on the polarisation, it reflects 54% across c and 48% along c, a contrast of 6 points.", "The absorption of a small sphere of it in water has no strong, clear peak between 0.5 and 5 eV, but rises to 34 μm² per μm³ by 5 eV. The sphere's plasmon needs ε₁ near −3.5 and a small ε₂.", "From 0.87 eV to 1.98 eV, ε₁ is negative for one polarisation and positive for another, and that is the widest of several such stretches. But to count as hyperbolic it has to be larger in size than ε₂ in both, and no such range is 0.05 eV wide. Within that stretch it comes nearest at 1.56 eV, where ε is 5.9 + 22i across c and −7.6 + 22i along c."]}, "run_times": {"this_property": ["r²SCAN single point with independent-particle optics (18 atoms, 200 k-points, 286 bands, k·p interpolation between the k-points): 3.5 min on 4 vCPUs (AMD EPYC)."]}}